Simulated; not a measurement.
{"formula": "La2ZnSi3", "space_group": "Fmmm", "property": "optical response and colour of a metal", "method": {"name": "r²SCAN", "program": "dft", "known_error": "In our tests on 21 metals, its reflectance near 633 nm missed the measured one by 4 percentage points in the median, but by 19 to 28 in copper, TiN and AuAl₂, and in an earlier test by 38 in VN."}, "notes": ["The spectrum is that of independent particles, without local fields or spin–orbit coupling. The free electrons' damping isn't calculated, but taken as 0.1 eV. The transitions between bands are smeared by 0.1 eV, and their lifetimes, which would smooth peaks and dips, are left out.", "A reflectance is a flat surface's at normal incidence, and the colour is that of its mirror reflection in daylight. They and ε are means over polarisations. The film is free-standing and has that mean ε, and the sunlight is AM1.5G. The sphere is far smaller than the wavelength, and a value for a range is a mean over photon energy. The dip is the lowest clear local minimum from 390 to 750 nm, and its place is only rough.", "r²SCAN misplaces the f levels of La, so the transitions from or to them are unreliable.", "The lowest plasmon is taken as the first energy at which ε₁ rises through zero with an ε₂ under 2, or under 5 if that zero is sharp. The strongest peak of energy loss can lie far higher. Over 8 eV ε₁ often grazes zero, so the plasmon can be many eV wide, and another zero could have counted. Its energy hasn't been tested against measurement."], "values": {"unscreened_plasma_energy_of_free_electrons_eV": 2.67, "least_unscreened_plasma_energy_over_polarisations_eV": 2.14, "polarisation_of_plasmon_and_onset": "along c", "lowest_plasmon_eV": 13.82, "interband_onset_eV": null, "reflectance_percent": {"450 nm": 39, "550 nm": 47, "633 nm": 47, "650 nm": 49}, "permittivity_at_633_nm": {"ε1": 0.74, "ε2": 13}, "dip_in_reflectance": {"wavelength_nm": 470, "reflectance_percent": 38}, "interband_ε2": {"0.5 eV": 60, "0.75 eV": 45, "1 eV": 33, "1.25 eV": 28, "1.5 eV": 26, "2 eV": 13, "3 eV": 15, "5 eV": 8.1}, "colour_CIELAB": {"L*": 73, "a*": -2, "b*": 7, "C*": 7}, "sunlight_absorbed_by_an_opaque_piece_percent": 46, "daylight_through_a_10_nm_film_percent": 31, "width_of_hyperbolic_range_eV": 0.0, "absorption_of_a_small_sphere_in_water_um2_per_um3": {"400 to 700 nm": 16, "700 to 1350 nm": 5.6}, "mean_interband_ε2_from_800_to_2500_nm": 37}, "structure": {"cell": {"a": 8.221, "b": 8.967, "c": 14.222}, "sites": [["La", "8f", 0.25, 0.25, 0.25], ["La", "8h", 0, 0.2444, 0], ["Zn", "8i", 0, 0, 0.3339], ["Si", "8i", 0, 0, 0.1667], ["Si", "16n", 0.2501, 0, 0.0833]], "relaxed_in": "r²SCAN", "starting_structure": "a calculated one from the Alexandria database"}, "ground_state": {"method": "r²SCAN", "program": "dft", "energy_above_hull_meV_per_atom": 0, "magnetic_order": "none"}, "notes_on_the_results": {"notes": ["The free electrons' plasma energy is 2.67 eV (2.8 along a, 2.1 along b and 3.0 along c). The plasmon is given for light polarised along c, where the crystal conducts best. That polarisation's ε₁ first rises through zero at 1.18 eV, but with an ε₂ of 27 that is too damped to count as a plasmon. The lowest zero that is sharp, or has little loss, is the plasmon at 13.82 eV.", "Up to 8 eV, the mean ε₂ of the transitions between bands has a local peak of 15 at 3.2 eV. For light polarised along c, the ε₂ of the transitions between bands is already over 1 at 0.3 eV, the lowest energy that is looked at, so no onset is given. A clear window, in which it stays under 1 just above the plasmon, is looked for only where the plasmon lies under 5 eV.", "At 633 nm, by axis, ε is 2.3 + 13i along a, −3.2 + 10i along b and 3.1 + 15i along c. Depending on the polarisation, it reflects 44% along a, 50% along b and 46% along c, a contrast of 6 points.", "Between 0.5 and 5 eV, a small sphere of it in water absorbs with its most prominent peak at 2.48 eV, where its cross-section for each volume is 21 μm² per μm³ and ε is 0.42 + 7.2i for the polarisation that absorbs most. By 5 eV that cross-section has risen further, to 66. The sphere's plasmon needs ε₁ near −3.5 and a small ε₂.", "From 3.43 eV to 4.69 eV, ε₁ is negative for one polarisation and positive for another, and that is the widest of several such stretches. But to count as hyperbolic it has to be larger in size than ε₂ in both, and no such range is 0.05 eV wide. Within that stretch it comes nearest at 3.96 eV, where ε is −6.2 + 14i along a, 4.0 + 10i along b and −6.0 + 14i along c."]}, "run_times": {"this_property": ["r²SCAN single point with independent-particle optics (12 atoms, 243 k-points, 170 bands, k·p interpolation between the k-points): 2.9 min on 4 vCPUs (AMD EPYC)."]}}